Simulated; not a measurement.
{"material": "amorphous Si₈₇Li₁₃ oxide", "family": "silicate glasses and oxynitrides", "design": {"base": "Si", "second": "Li", "second_percent": 13, "third": null, "third_percent": 0, "fourth": null, "fourth_percent": 0, "nitrogen": 0}, "nominal_atomic_percent": {"Li": 4.63, "O": 64.35, "Si": 31.02}, "method": "One cell of this glass, which learned potentials quenched from the melt and DFT then relaxed. One cell's values scatter about the glass's. Springs kept the hot anions from pairing. So fast a quench leaves more disorder than a real glass has, and the composition may really crystallise or unmix. VASP then calculated the cells in r²SCAN+rVV10 at one k-point, without spin. A cell counts as relaxed if no force is over 0.15 eV/Å. A learned potential proposes how the ions follow a strain or a field, and directions in which it slides are pinned. That can leave one cell's modulus a fifth too high. The moduli are Voigt's averages, an upper bound. Neighbours are counted within 1.32 times the cation's usual distance to its three nearest anions, and their means are over the cations. The mean bond length averages each kind of bond's median. The formation energy is from the elements' crystals and molecules, whose runs had their own cutoff and k-meshes, with no correction. The electrons' responses are plain r²SCAN's. The spectrum is of independent electrons on a finer mesh, with the empty bands raised by HSE06's shift. Tauc's line is fitted where α is 30,000 to 200,000 per cm, and no gap is given where it ends well below the cells' lowest transitions. The index is at 633 nm, from ε∞ in a finite field, with that spectrum's dispersion.", "check_against_measurements": {"summary": "Against measurements on dense films and bulk glasses of oxides and oxynitrides, this method's mean error, and its root-mean-square error in a change, were: density 1% low and 5% (45 cases); Young's modulus 18% low and 21% (29 cases); index 1% high and 3% (34 cases); dielectric constant κ 3% low and 37% (76 cases); Tauc gap 13% low and 23% (31 cases, and 1 with no value). Over amorphous materials of all sorts, they were 1% high and 2% for 50 bond lengths, and 1% high and 13% for 53 coordination numbers. No formation energy or thermal conductivity was compared.", "properties": {"density": {"bar": "met", "least_change_taken_as_resolved": "12%"}, "Young's modulus": {"bar": "missed, with an error in a change of 21% (23% among films), against a bar of 11% and 64% for predicting no change", "least_change_taken_as_resolved": "26%"}, "refractive index": {"bar": "missed, with an error in a change of 4.1% among films, against a bar of 3.5% and 19% for predicting no change", "least_change_taken_as_resolved": "7%"}, "dielectric constant κ": {"bar": "missed, with an error in a change of 37% (45% among films), against a bar of 15% and 90% for predicting no change", "least_change_taken_as_resolved": "45%"}, "Tauc gap": {"bar": "missed, with an error in a change of 23%, against a bar of 9% and 39% for predicting no change", "least_change_taken_as_resolved": "26%"}, "mean bond length": {"bar": "missed, with an error in a change of 2.7% among films, against a bar of 2% and 22% for predicting no change", "least_change_taken_as_resolved": "4%"}, "mean coordination number": {"bar": "missed, with an error in a change of 13% (15% among films), against a bar of 10% and 69% for predicting no change", "least_change_taken_as_resolved": "17%"}}}, "atoms_in_the_cell": {"Li": 4, "O": 64, "Si": 31}, "density_g_per_cm3": 2.214, "youngs_modulus_gpa": 57.422, "mean_coordination": 3.857, "mean_bond_length_angstrom": 1.642, "formation_energy_ev_per_atom": -2.914, "static_dielectric_constant": 4.28, "refractive_index": 1.472, "tauc_gap_ev": 7.339, "bulk_modulus_gpa": 36.303, "shear_modulus_gpa": 23.222, "electronic_dielectric_constant": 2.144, "hse06_gap_between_levels_at_gamma_ev": 5.704, "failures": [], "structure_from_the_learned_potential": {"cubic_cell_side_angstrom": 11.282, "positions_angstrom": {"Li": [[9.05, 3.614, 6.877], [2.85, 2.271, 5.149], [1.535, 0.032, 3.356], [6.919, 5.064, 7.024]], "O": [[6.01, 2.501, 2.407], [1.93, 3.061, 9.892], [8.831, 11.063, 5.057], [0.003, 1.573, 10.406], [7.301, 2.667, 0.133], [10.07, 0.245, 2.881], [6.709, 10.956, 9.655], [6.529, 2.122, 8.942], [3.112, 3.895, 2.169], [2.505, 9.827, 6.151], [3.622, 9.172, 8.453], [2.531, 1.182, 0.245], [5.661, 5.944, 8.157], [3.113, 5.58, 4.187], [2.449, 5.064, 8.228], [7.339, 7.266, 6.084], [1.117, 5.319, 6.063], [0.394, 6.753, 8.29], [0.808, 6.719, 3.952], [8.205, 9.559, 2.226], [4.503, 3.838, 9.379], [1.03, 4.069, 3.691], [7.727, 0.666, 1.609], [5.238, 1.005, 0.477], [3.662, 10.361, 10.807], [8.75, 5.335, 7.209], [10.628, 1.647, 5.335], [7.297, 3.234, 6.543], [2.667, 5.274, 10.831], [7.654, 0.278, 7.312], [10.603, 2.462, 7.882], [5.389, 3.413, 4.724], [9.908, 5.531, 3.221], [9.297, 7.868, 7.804], [6.404, 1.074, 5.211], [8.947, 1.049, 9.395], [0.658, 0.3, 7.205], [4.785, 8.315, 6.22], [10.072, 8.174, 3.22], [0.214, 9.06, 7.123], [8.684, 4.72, 0.978], [4.804, 2.342, 7.015], [10.775, 8.897, 9.707], [7.633, 4.334, 3.392], [5.323, 5.099, 2.75], [0.911, 2.883, 1.242], [9.694, 7.951, 0.681], [3.152, 7.831, 10.7], [6.681, 8.941, 7.97], [2.533, 7.314, 6.898], [3.466, 6.521, 1.692], [0.277, 10.564, 4.836], [5.56, 8.697, 10.268], [9.475, 3.489, 10.073], [8.193, 8.924, 10.166], [9.927, 6.96, 5.487], [6.713, 9.778, 5.521], [9.742, 10.541, 0.395], [4.074, 1.26, 9.377], [5.098, 5.998, 10.891], [7.906, 6.859, 2.317], [2.129, 1.699, 3.388], [7.194, 4.799, 10.023], [1.659, 2.605, 6.419]], "Si": [[1.777, 3.051, 2.64], [2.831, 4.319, 9.562], [0.936, 10.253, 6.349], [6.557, 1.676, 1.149], [6.067, 2.519, 5.917], [0.342, 1.841, 6.694], [1.321, 2.186, 11.124], [3.384, 8.66, 6.928], [3.995, 9.016, 10.012], [4.97, 2.355, 8.621], [8.96, 10.938, 1.788], [7.477, 0.81, 8.809], [3.618, 6.454, 0.095], [3.922, 0.653, 10.887], [6.372, 8.506, 6.457], [7.392, 11.2, 5.762], [8.503, 5.335, 2.46], [3.731, 5.288, 2.717], [10.13, 2.151, 9.421], [1.527, 5.376, 4.506], [1.583, 6.121, 7.379], [8.912, 8.114, 2.1], [6.102, 3.813, 3.326], [10.492, 6.838, 4.007], [8.824, 6.787, 6.668], [8.185, 3.928, 10.948], [9.639, 9.119, 10.842], [6.815, 9.342, 9.499], [5.759, 5.342, 9.569], [10.813, 8.14, 8.256], [10.248, 0.286, 4.528]]}}, "structure_relaxed_by_dft": {"cubic_cell_side_angstrom": 11.297, "positions_angstrom": {"Li": [[9.073, 3.623, 6.869], [2.837, 2.268, 5.157], [1.596, 11.261, 3.391], [6.927, 5.078, 7.022]], "O": [[6.032, 2.503, 2.414], [1.922, 3.07, 9.906], [8.855, 11.087, 5.079], [11.294, 1.574, 10.414], [7.313, 2.674, 0.131], [10.065, 0.259, 2.887], [6.706, 10.966, 9.669], [6.53, 2.125, 8.962], [3.117, 3.877, 2.17], [2.501, 9.845, 6.168], [3.619, 9.188, 8.468], [2.532, 1.183, 0.23], [5.667, 5.939, 8.159], [3.121, 5.574, 4.187], [2.458, 5.075, 8.237], [7.354, 7.282, 6.085], [1.124, 5.334, 6.066], [0.399, 6.765, 8.297], [0.818, 6.729, 3.951], [8.216, 9.575, 2.234], [4.503, 3.84, 9.388], [1.035, 4.074, 3.689], [7.726, 0.66, 1.595], [5.237, 1.031, 0.471], [3.691, 10.378, 10.816], [8.763, 5.348, 7.212], [10.652, 1.656, 5.34], [7.303, 3.237, 6.57], [2.662, 5.281, 10.838], [7.658, 0.277, 7.329], [10.605, 2.46, 7.89], [5.406, 3.42, 4.73], [9.926, 5.546, 3.226], [9.311, 7.882, 7.81], [6.425, 1.084, 5.219], [8.951, 1.05, 9.411], [0.651, 0.305, 7.213], [4.792, 8.347, 6.237], [10.086, 8.188, 3.232], [0.212, 9.078, 7.143], [8.692, 4.734, 0.979], [4.812, 2.342, 7.021], [10.788, 8.905, 9.723], [7.648, 4.346, 3.398], [5.328, 5.091, 2.741], [0.908, 2.877, 1.244], [9.705, 7.967, 0.689], [3.158, 7.844, 10.719], [6.699, 8.946, 7.981], [2.541, 7.326, 6.908], [3.461, 6.511, 1.692], [0.275, 10.577, 4.846], [5.571, 8.692, 10.272], [9.484, 3.493, 10.085], [8.207, 8.942, 10.182], [9.953, 6.974, 5.497], [6.733, 9.796, 5.534], [9.754, 10.556, 0.399], [4.073, 1.262, 9.378], [5.093, 6.0, 10.898], [7.92, 6.871, 2.327], [2.119, 1.686, 3.403], [7.198, 4.808, 10.043], [1.658, 2.623, 6.446]], "Si": [[1.774, 3.04, 2.644], [2.829, 4.323, 9.571], [0.93, 10.269, 6.363], [6.564, 1.684, 1.143], [6.076, 2.527, 5.927], [0.341, 1.849, 6.706], [1.317, 2.184, 11.134], [3.386, 8.678, 6.942], [4.006, 9.025, 10.026], [4.973, 2.359, 8.63], [8.965, 10.956, 1.788], [7.477, 0.81, 8.826], [3.612, 6.458, 0.094], [3.928, 0.658, 10.891], [6.386, 8.523, 6.466], [7.411, 11.222, 5.775], [8.518, 5.345, 2.464], [3.734, 5.275, 2.713], [10.135, 2.151, 9.434], [1.534, 5.38, 4.507], [1.589, 6.131, 7.385], [8.924, 8.129, 2.111], [6.119, 3.817, 3.33], [10.514, 6.85, 4.014], [8.84, 6.802, 6.671], [8.194, 3.937, 10.962], [9.653, 9.132, 10.861], [6.827, 9.351, 9.511], [5.766, 5.35, 9.579], [10.825, 8.15, 8.271], [10.267, 0.296, 4.53]]}}, "run_times": ["melt and quench on the learned potential PET-MAD-S 1.6 (with VASP's single points, to correct its pressure), 6 runs (99 to 102 atoms): 6,910 to 7,664 s each on 4 vCPUs (AMD EPYC).", "r²SCAN+rVV10 relaxation in VASP, 6 runs (99 to 102 atoms): 218 to 814 s each on 16 vCPUs (AMD EPYC, Intel Xeon).", "r²SCAN response to a field in VASP, 4 runs (99 to 102 atoms): 587 to 1,632 s each on 16 vCPUs (AMD EPYC, Intel Xeon).", "r²SCAN response to a field in VASP (again, by damped steps, as the Born charges had missed their sum rule), 4 runs (99 to 102 atoms): 916 to 2,274 s each on 16 vCPUs (AMD EPYC, Intel Xeon).", "r²SCAN+rVV10 force constants in VASP, 4 runs (99 to 102 atoms): 492 to 1,027 s each on 16 vCPUs (AMD EPYC, Intel Xeon).", "r²SCAN+rVV10 elastic constants in VASP, 6 runs (99 to 102 atoms): 599 to 1,128 s each on 16 vCPUs (AMD EPYC, Intel Xeon).", "HSE06 levels in VASP, 4 runs (99 to 102 atoms): 113 to 153 s each on 16 vCPUs (AMD EPYC, Intel Xeon).", "r²SCAN optical spectrum in VASP, 4 runs (99 to 102 atoms): 320 to 1,031 s each on 16 vCPUs (AMD EPYC, Intel Xeon)."]}